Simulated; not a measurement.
{"formula": "CoFe2Se4", "space_group": "C2/m", "property": "dilute substitutional solute", "of": {"solute": "In"}, "method": {"name": "r²SCAN supercell, relaxed in a fixed cell and corrected for its strain", "program": "dft", "known_error": "In pure non-magnetic metals, plain r²SCAN missed 22 measured heats of solution by 0.13 eV on average and up to 0.5, 32 changes of volume by 0.6 Å³ and up to 3.8, with transition metals' the worst, and 18 bindings with a vacancy by 0.07 eV and up to 0.2, and all three heats at saturation were 0.3 to 0.7 eV too high; no compound was checked; no magnet was checked in this functional."}, "notes": ["One atom of In took the place of one of Fe or Co or Se in an antiferromagnetic supercell of 56 atoms that repeats every 10.5 Å, and the atoms were relaxed in the fixed cell. Each of four unlike sites was calculated.", "An element's sites are numbered in the order in which the structure lists them.", "The remaining notes are on the crystal's structure and ground state.", "Without a U, r²SCAN can turn an insulating sulfide or selenide with moments into a metal, as r²SCAN did GaV₄S₈ in our tests, though most such metals had no gap in HSE06 either.", "r²SCAN can give a metal moments that are too large, or that the real one lacks, and can choose the wrong order."], "caution": "The crystal's structure or ground state is in some doubt; see the notes after the results.", "values": {"replaces": "Fe", "heat_of_solution_from_its_element_eV": -0.33, "chemical_potential_of_the_replaced_atom_for_that_heat_from_its_element_eV": -0.56, "heat_of_solution_at_saturation_eV": 0.92, "change_of_volume_Å3_per_solute_atom": 12.6}, "structure": {"cell": {"a": 14.817, "b": 3.375, "c": 7.089, "beta": 129.01}, "sites": [["Co", "2a", 0, 0, 0], ["Fe", "4i", 0.2281, 0, 0.3084], ["Se", "4i", 0.1222, 0, 0.4727], ["Se", "4i", 0.3797, 0, 0.0141]], "relaxed_in": "r²SCAN", "starting_structure": "a calculated one from the Materials Project"}, "ground_state": {"method": "r²SCAN", "program": "dft", "energy_above_hull_meV_per_atom": 99, "magnetic_order": "antiferromagnetic"}, "notes_on_the_results": {"notes": ["Its heat of solution on Fe is −0.33 eV, counted from tetragonal In (space group I4/mmm), so dissolving it gives off heat. By these energies the host lies above a mixture of other phases, and so can't grow in equilibrium. The conditions that those would set stand in for its growth, with a chemical potential, counted from the element at 0 K, of −0.56 eV for Fe. The heat would be −0.20 eV on Co, 0.61 eV on Se2 and 0.75 eV on Se1. At saturation the heat on Fe is 0.92 eV, with chemical potentials, counted from the elements at 0 K, of −1.25 eV for In and −0.56 eV for Fe, in equilibrium with solid Co₃Se₄ from the Materials Project, solid CoSe₂ from the Materials Project, solid Fe₄Se₅ from our own calculations and solid In₂Se₃ from the Materials Project. That heat depends on how stable solid Fe₄Se₅ really is, for which only a predicted structure was used. The higher the heat at saturation, the less dissolves. The host lies 99 meV per atom above its competing phases of other formulas, and is taken as level with them for the chemical potentials, which is a convention: setting them by the host and some of those phases could move a heat by many times that much.", "With the In on Fe, relaxing moves the nearest atoms: 5 Se by between 0.23 Å inwards and 0.29 Å outwards; 1 Co by under 0.01 Å. The In ends 1.23 Å off the site, and as nearest neighbours has 5 Se at 2.61 to 2.73 Å. By the cell's stress and the host's bulk modulus, each atom of In would swell the crystal by 12.6 Å³, or 64% of a mean atom's volume. For the fixed cell's strain, 0.02 eV has been taken off its energy there. For a large misfit, larger cells changed the heats by up to 0.2 eV in our three tests, and may change them by more. The In itself has next to no moment. The cell has a net moment of 3.57 μB.", "On Co the In would change the volume by +16.5 Å³, and has 6 Se at 2.69 to 2.76 Å and 2 Fe at 2.81 Å. On Se2 it would change the volume by +2.7 Å³, ends 0.77 Å off the site, and has 3 Fe at 2.88 to 2.98 Å, 2 Co at 2.95 Å and 6 Se at 3.20 to 3.44 Å. On Se1 it would change the volume by +0.5 Å³, ends 0.67 Å off the site, and has 1 Co at 2.77 Å, 3 Fe at 2.80 to 2.95 Å and 4 Se at 2.93 to 3.30 Å.", "No site between the atoms was calculated. Each cell was relaxed again after the In had been pushed 0.3 Å off its place, so that no symmetry could hold it. That gained no more than 0.02 eV. A lower form may still have been missed. Zero-point motion and the entropy of vibrations are left out.", "The remaining notes are on the crystal's structure and ground state.", "The crystal's relaxation moved far from the starting structure.", "Another structure of this formula, one from the Materials Project in space group Cm, lies 8 meV per atom below the crystal.", "In its magnetic order, a distortion strains the crystal by up to 0.3% and shifts atoms by up to 0.03 Å, which is averaged out in the structure that is given."]}, "run_times": {"this_property": ["Choice of a supercell: 2 s on 16 vCPUs (AMD EPYC).", "r²SCAN single point, 7 runs (spin-polarised): from 2.0 min (14 atoms, 600 k-points) to 23 min (56 atoms, 150 k-points) on 16 vCPUs, summing to 54 min.", "r²SCAN relaxation in a fixed cell, 12 runs (56 atoms, 18 k-points, spin-polarised): from 99 s to 6.3 min (both of those: 5 steps) on 16 vCPUs, summing to 44 min.", "Together these used 26 vCPU-hours.", "Its runs, timed or not, include those on the perfect crystal, but not any shared ones behind its elements' energies and its competing phases."]}}